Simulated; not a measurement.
{"formula": "Sr7CaMn4Fe4O24", "space_group": "R3m", "property": "band gap", "method": {"name": "HSE06, without phonons or spin–orbit coupling", "program": "dft", "known_error": "In our tests HSE06 and r²SCAN disagreed on which magnets are half-metals, as on Co₂MnSi and Co₂FeSi, and we have no test of one spin's gap against measurement."}, "notes": ["HSE06 exaggerates a metal's splitting of the spins, and can make a half-metal of one that really has no such gap, or no moments.", "The calculation keeps the crystal's symmetry, so it could miss a gap that needs orbitals or charges to order, or atoms to pair.", "The remaining notes are on the crystal's structure and ground state.", "r²SCAN+U can choose the wrong magnetic order, or give one to a crystal that really has none."], "caution": "Some of these results are doubtful; see the notes after them.", "structure": {"cell": {"a": 10.822, "c": 13.254}, "sites": [["Sr", "3a", 0, 0, 0], ["Sr", "9b", 0.1663, 0.8337, 0.3326], ["Sr", "9b", 0.1671, 0.8329, 0.8331], ["Ca", "3a", 0, 0, 0.4961], ["Mn", "3a", 0, 0, 0.2497], ["Mn", "9b", 0.1672, 0.8328, 0.0829], ["Fe", "3a", 0, 0, 0.7485], ["Fe", "9b", 0.1661, 0.8339, 0.5825], ["O", "9b", 0.0817, 0.9183, 0.6657], ["O", "9b", 0.0831, 0.9169, 0.1674], ["O", "9b", 0.2514, 0.7486, 0.0018], ["O", "9b", 0.2507, 0.7493, 0.4982], ["O", "18c", 0.0012, 0.2513, 0.0001], ["O", "18c", 0.0864, 0.4185, 0.1658]], "relaxed_in": "r²SCAN+U (U = 1.7 eV on Mn and 2.5 eV on Fe)", "starting_structure": "a calculated one from the Materials Project"}, "values": {"band_gap_eV": 0.0, "gap_of_one_spin_eV": 2.05, "sizes_of_the_largest_moments_within_atomic_spheres_μB": {"Fe": 3.57, "Mn": 2.77}}, "ground_state": {"method": "r²SCAN+U", "program": "dft", "energy_above_hull_meV_per_atom": 27, "band_gap_eV": 0.0, "magnetic_order": "ferrimagnetic"}, "notes_on_the_results": {"notes": ["It is a half-metal in HSE06: the minority spin has a gap of 2.05 eV, with the Fermi level about 0.4 eV above the gap's lower edge.", "In r²SCAN+U it isn't a half-metal.", "HSE06's run for the gap ends with other moments than the ground state's: the net moment per formula unit goes from 22.47 to 22.00 μB.", "The remaining notes are on the crystal's structure and ground state.", "The crystal comes out as a metal with its U, which suits insulators: a U favours moments, and an order of charges or orbitals that would open a gap can be missed."]}, "run_times": {"this_property": ["HSE06 single point with band energies, 2 runs (40 atoms, 32 k-points, bands at 2 k-points, spin-polarised): 3.0 min each on 32 vCPUs (AMD EPYC).", "PBEsol+U single point, 6 runs (40 atoms, 2×2×2 k-mesh, spin-polarised): 16 to 43 s each on 4 vCPUs (AMD EPYC), summing to 3.1 min.", "PBEsol+U search for the lowest filling of the orbitals (40 atoms, 2×2×2 k-mesh, spin-polarised, light settings): 29 s on 4 vCPUs (AMD EPYC).", "Together these used 3.4 vCPU-hours."]}}